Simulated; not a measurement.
{"formula": "YAgAu", "space_group": "P4/nmm", "property": "Mössbauer parameters", "of": {"nucleus": "197Au"}, "method": {"name": "r²SCAN", "program": "dft", "known_error": "Those of linear gold(I) were 11 to 38% too small, and those of square-planar gold(III) up to 1.9 mm/s off, most of all where the measured one is near zero."}, "notes": ["Spin–orbit coupling is left out, which can move the gradients at and beside Au. In our tests it moved some heavy elements' by next to nothing, and Bi's in Bi₂Se₃ by over half.", "The line was fitted to shifts from −1.47 to +2.45 mm/s, so one outside that range may be further off."], "caution": "The crystal's structure or ground state is in some doubt; see the notes after the results.", "structure": {"origin_choice": 2, "cell": {"a": 3.739, "c": 9.083}, "sites": [["Y", "2c", 0.25, 0.25, 0.2399], ["Ag", "2c", 0.25, 0.25, 0.5742], ["Au", "2c", 0.25, 0.25, 0.908]], "relaxed_in": "r²SCAN", "starting_structure": "a calculated one from the Open Quantum Materials Database"}, "values": {"sites": {"Au": {"isomer_shift_mm_per_s": null, "quadrupole_splitting_mm_per_s": -1.61, "Vzz_1e21_V_per_m2": -15.2, "asymmetry": 0, "Vzz_axis": "along c (along its bonds to Ag and Y)"}}}, "ground_state": {"method": "r²SCAN", "program": "dft", "energy_above_hull_meV_per_atom": 6, "magnetic_order": "none"}, "notes_on_the_results": {"notes": ["The parameters are for atoms at rest. Velocities are for the γ ray of 77.3 keV. The splitting has the sign of eQVzz, for the ground level's tabulated quadrupole moment Q of +547 mb (Stone, IAEA, INDC(NDS)-0833, 2021).", "At Au the isomer shift comes out as +5.64 mm/s.", "By Löwdin's projections in the DFT code, Au's d orbitals hold 9.61 electrons, and dxy + dx²−y² − (dxz + dyz)/2 − dz² is +0.02, with z along the axis of Vzz. These counts move charge from anions to cations, so they compare only between sites with like neighbours, and to about 0.03 electron. A positive imbalance makes Vzz more positive, but uneven p orbitals, which aren't counted, often outweigh it.", "The isomer shift is against a source in Pt, from the density at the nucleus by a straight line that is fitted to the measured shifts of 12 sites. It misses those by nearly a fifth of their range, so the shift isn't given as a value.", "The remaining notes are on the crystal's structure and ground state.", "The crystal lies 6 meV per atom above another structure of this formula, one from OQMD in space group Cmcm."]}, "run_times": {"this_property": ["r²SCAN single point with electric field gradients (6 atoms, 3,072 k-points): 52 s on 4 vCPUs (Intel Xeon).", "r²SCAN single point with electric field gradients on a coarser k-mesh as a check (6 atoms, 1,440 k-points): 44 s on 4 vCPUs (Intel Xeon).", "r²SCAN single point (6 atoms, 726 k-points): 27 s on 4 vCPUs (Intel Xeon).", "Together these used 8.2 vCPU-minutes."]}}